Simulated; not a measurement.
{"formula": "DyMn2O5", "space_group": "Pbam", "property": "relaxed structure and formation energy", "method": {"name": "r²SCAN+U (U = 1.7 eV on Mn)", "program": "our DFT code", "known_error": "On oxides and halides with a U in our tests, it missed measured formation enthalpies by 0.03 eV per atom and volumes by 1% on average. Its competing phases and elements may have used one too. Put on one zero, their energies agreed within 0.13 meV per atom in nine of ten, but about one magnetic run in fifty ended in another state."}, "notes": ["A learned potential took the relaxation's first steps, and DFT finished it. No distortion of lower symmetry was looked for, except any that an order of spins or orbitals brings, so the crystal may be unstable against one.", "The hull is built from a list of measured and predicted phases of these elements, in the same method. Most of those were relaxed by a learned potential and then loosely by DFT, which in a few left the potential's cell as it was.", "The energies of the metals with a U, and of O₂, F₂ and Cl₂, each have a shift that is fitted to measured formation enthalpies.", "A label such as Mn1 counts that element's sites, in the structure's order.", "The formation energy is relative to hcp Dy (taken without spin, though weak 5d moments would lower that metal by about 20 meV per atom in r²SCAN with 4f frozen), Mn's fitted energy and O₂'s fitted energy.", "Our list of phases has no other structure of this formula, so none was compared.", "Dy is calculated as trivalent, with its 4f electrons held in the core, so their moment and levels are left out. Its PAW file is pslibrary's, regenerated with an added f projector that was set by agreement with VASP.", "Holding 4f in the core leaves false steps in formation energy from one lanthanide to the next. In our tests against measurement, and relative to La₂O₃, the sesquioxides in plain r²SCAN are bound too weakly by 0.4 eV for each Pr, 0.25 for Nd and 0.1 for Sm, and too strongly by up to 0.1 for Tb to Er and 0.2 for Tm. Gd's and Lu's, with 4f in the valence, are 0.15 and 0.2 too weak on that scale. The steps are smaller in alloys. The energy above the hull mostly cancels these steps. A frozen 4f shell overstates the lanthanides' contraction. In our r²SCAN tests against measured cells, insulators' volumes were typically 2% too large with Pr or Nd and 1 to 2% too small with Dy to Tm, against 0.5% too large with Y, La or Lu.", "Its gap is called direct or indirect in the zone of the magnetic cell, which is twice as large as the crystal's primitive cell and folds its bands.", "In our tests on oxides, the gap in r²SCAN with a U missed measured ones by 0.5 eV on average, and was about as often too wide as too narrow.", "r²SCAN+U can choose the wrong magnetic order, or give one to a crystal that really has none."], "caution": "Some of these results are doubtful; see the notes after them.", "values": {"formation_energy_eV_per_atom": -2.693, "energy_above_hull_meV_per_atom": 0, "band_gap_eV": 1.76, "gap_is_direct": false, "least_direct_gap_eV": 1.79, "density_g_per_cm3": 6.7, "volume_Å3_per_atom": 10.92, "magnetic_order_without_4f_moments": "antiferromagnetic", "kind_of_order_is_decided_in_this_method": true, "net_moment_without_4f_moments_μB_per_formula_unit": 0.0, "dimensions_of_bonding": 3, "is_polar": false, "nearest_neighbours_Å": {"Mn–O": 1.86, "Dy–O": 2.32}, "neighbours": {"Dy": "8 O at 2.32 to 2.46 Å", "Mn1": "6 O (2 at 1.86, 2 at 1.91 and 2 at 1.93 Å) [MnO₆ octahedron, angles 83 to 97°]", "Mn2": "5 O (2 at 1.91, 2 at 1.93 and 1 at 2.02 Å) [MnO₅ square pyramid]", "O1 and O2": "2 Mn at 1.93 Å (95 to 97° apart) and 2 Dy at 2.32 to 2.41 Å", "O3": "3 Mn (2 at 1.86 and 1 at 2.02 Å)", "O4": "2 Mn at 1.91 Å (122° apart) and 2 Dy at 2.34 and 2.46 Å"}, "shortest_distances_of_other_pairs_Å": {"Mn–Mn": 2.79, "Dy–Mn": 3.28, "Dy–Dy": 3.52}, "lowest_mixture_of_other_formulas": [{"formula": "Dy2Mn2O7", "space_group": "Fd-3m", "share_of_atoms": 0.688, "formation_energy_eV_per_atom": -2.928, "structure_is_from": "the Materials Project"}, {"formula": "Mn2O3", "space_group": "Pbca", "share_of_atoms": 0.312, "formation_energy_eV_per_atom": -2.018, "structure_is_from": "the Materials Project"}], "energy_above_that_mixture_meV_per_atom": -50}, "measured": ["Measured: density 6.6 g/cm³ (X-ray).", "Measured: density 6.5 g/cm³ (pycnometry).", "Measured: optical gap 1.57 eV (polycrystal, 298 K, Kubelka-Munk (F(R)E)^2 plot, called indirect by the source, UV-visible diffuse reflectance).", "Measured: optical gap 1.78 eV (polycrystal, 298 K, linear extrapolation of optical conductivity onset, infrared optical conductivity)."], "structure": {"cell": {"a": 7.243, "b": 8.485, "c": 5.684}, "sites": [["Dy", "4g", 0.1369, 0.3287, 0], ["Mn", "4e", 0, 0, 0.2546], ["Mn", "4h", 0.0869, 0.6509, 0.5], ["O", "4f", 0, 0.5, 0.271], ["O", "4g", 0.163, 0.056, 0], ["O", "4h", 0.1513, 0.0676, 0.5], ["O", "8i", 0.1055, 0.7939, 0.2423]], "relaxed_in": "r²SCAN+U (U = 1.7 eV on Mn)", "before_relaxation": {"source": "a calculated one from the Materials Project", "space_group": "Pbam", "cell": {"a": 7.238, "b": 8.472, "c": 5.679}, "sites": [["Dy", "4g", 0.1372, 0.3289, 0], ["Mn", "4e", 0, 0, 0.2541], ["Mn", "4h", 0.0881, 0.6508, 0.5], ["O", "4f", 0, 0.5, 0.2715], ["O", "4g", 0.1634, 0.0563, 0], ["O", "4h", 0.1531, 0.0668, 0.5], ["O", "8i", 0.1059, 0.7936, 0.2435]]}}, "notes_on_the_results": {"notes": ["Through its 8 O, Dy shares edges with 3 Dy and 6 Mn, and corners with 2 Dy and 4 Mn. Through its 6 O, Mn1 shares edges with 4 Dy and 2 Mn, and corners with 4 Mn (Mn–O–Mn 122 to 131°). Through its 5 O, Mn2 shares edges with 2 Dy and 1 Mn, and corners with 4 Dy and 4 Mn (Mn–O–Mn 122 to 131°).", "The relaxed crystal is itself among the listed phases, one from the Materials Project, and the Materials Project or the COD lists a sample in its space group.", "Occupations of the d shells' natural orbitals, out of 1 for each spin, with U = 1.7 eV on Mn: Mn1, majority 0.99 × 3, 0.51, 0.48 and minority 0.33, 0.31, 0.13, 0.12, 0.11; Mn2, majority 1.00, 0.99 × 2, 0.96, 0.46 and minority 0.26, 0.14, 0.09, 0.08, 0.07.", "The electrons with a U may settle in several states, and this is the lowest that a search found in this cell."]}, "run_times": {"relaxation_and_ground_state": ["The learned potential PET-OMat, first guess at the structure, which DFT may not use (32 atoms): 12 s on 4 vCPUs (Intel Xeon).", "Our DFT code, r²SCAN+U single point, 10 runs (32 atoms, spin-polarised): from 32 s (32 k-points, light settings) to 64 s (24 k-points) on 4 vCPUs (AMD EPYC), summing to 7.7 min.", "Our DFT code, r²SCAN+U single point, 44 runs (spin-polarised): from 12 s (32 atoms, 24 k-points, light settings) to 2.9 min (64 atoms, 64 k-points) on 16 vCPUs, summing to 20 min.", "Our DFT code, r²SCAN+U search for the lowest filling of the orbitals, 2 runs (spin-polarised, light settings): 88 s (32 atoms, 8 k-points) and 2.4 min (64 atoms, 6 k-points) on 4 vCPUs (AMD EPYC).", "Our DFT code, r²SCAN+U relaxation, 4 runs (spin-polarised): from 21 s (32 atoms, 24 k-points, 5 steps) to 48 s (64 atoms, 12 k-points, 5 steps) on 16 vCPUs (AMD EPYC), summing to 2.2 min.", "Our DFT code, r²SCAN+U single point with band energies, 2 runs (64 atoms, 64 k-points, spin-polarised): 2.7 min (bands at 23 k-points) and 3.0 min (bands at 33 k-points) on 16 vCPUs (AMD EPYC).", "Together these used 8.3 vCPU-hours."]}}